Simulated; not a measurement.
{"formula": "MnSn3(PO4)4", "space_group": "Pm", "property": "Mössbauer parameters", "of": {"nucleus": "119Sn"}, "method": {"name": "r²SCAN", "program": "dft", "known_error": "In our tests its isomer shifts missed 27 measured ones by 0.12 mm/s on average, and its splittings were typically a quarter off, and too large for tin(II)."}, "notes": ["The parameters are for atoms at rest. Velocities are for the γ ray of 23.87 keV. They are calculated without the U, on the structure and in the magnetic order that r²SCAN+U gave. The splitting has the sign of eQVzz, for the excited level's tabulated quadrupole moment Q of −132 mb (Stone, IAEA, INDC(NDS)-0833, 2021). A site's number counts its element's sites in the structure's order.", "The hyperfine field rests on the calculated magnetic order, leaves out its orbital and dipolar parts, and isn't given as a value. At Sb in Pd₂MnSb it was 15% too large (Phys. Rev. C 13, OSTI 7362589).", "The isomer shift is against CaSnO₃ or SnO₂, from the density at the nucleus by a straight line that is fitted to the measured shifts of 27 sites. How well it ranks similar crystals hasn't been tested.", "Spin–orbit coupling is left out, which can move the gradients at and beside Sn. In our tests it moved some heavy elements' by next to nothing, and Bi's in Bi₂Se₃ by over half.", "The gradients are those of the magnetic state, whose order, uneven filling of the orbitals or slight distortion can give a site a gradient or an asymmetry that the structure's symmetry forbids.", "Where the asymmetry is near 1, the signs and Vzz's axis say little.", "The remaining notes are on the crystal's structure and ground state.", "In our tests on oxides of divalent Mn or Ni, the gap in r²SCAN with a U was mostly too narrow, by up to 1.8 eV.", "r²SCAN+U can choose the wrong magnetic order, or give one to a crystal that really has none."], "structure": {"cell": {"a": 5.027, "b": 6.075, "c": 10.253, "beta": 89.97}, "sites": [["Mn", "1a", 0.0213, 0, -0.0004], ["Sn", "1a", 0.3587, 0, 0.4864], ["Sn", "1b", 0.5253, 0.5, 0.0615], ["Sn", "1b", 0.8657, 0.5, 0.5604], ["P", "1a", 0.5523, 0, 0.1876], ["P", "1a", 0.7713, 0, 0.6761], ["P", "1b", 0.0967, 0.5, 0.8861], ["P", "1b", 0.3445, 0.5, 0.3522], ["O", "1a", 0.0462, 0, 0.6095], ["O", "1a", 0.2576, 0, 0.1679], ["O", "1a", 0.6222, 0, 0.3351], ["O", "1a", 0.7992, 0, 0.8209], ["O", "1b", 0.1446, 0.5, 0.7433], ["O", "1b", 0.2606, 0.5, 0.208], ["O", "1b", 0.6413, 0.5, 0.3644], ["O", "1b", 0.7955, 0.5, 0.9175], ["O", "2c", 0.24, 0.3037, 0.9573], ["O", "2c", 0.2113, 0.2967, 0.42], ["O", "2c", 0.5975, 0.192, 0.616], ["O", "2c", 0.6952, 0.2004, 0.1195]], "relaxed_in": "r²SCAN+U (U = 1.7 eV on Mn)", "starting_structure": "a calculated one from the Alexandria database"}, "values": {"sites": {"Sn1": {"isomer_shift_mm_per_s": -0.09, "quadrupole_splitting_mm_per_s": -0.67, "Vzz_1e21_V_per_m2": 8.03, "asymmetry": 0.09, "Vzz_axis": "at 73° to its shortest bond (to O)", "contact_hyperfine_field_T": null}, "Sn2": {"isomer_shift_mm_per_s": -0.02, "quadrupole_splitting_mm_per_s": -1.02, "Vzz_1e21_V_per_m2": 11.0, "asymmetry": 0.83, "Vzz_axis": "at 85° to its shortest bond (to O)", "contact_hyperfine_field_T": null}, "Sn3": {"isomer_shift_mm_per_s": 4.6, "quadrupole_splitting_mm_per_s": 0.74, "Vzz_1e21_V_per_m2": -8.73, "asymmetry": 0.41, "Vzz_axis": "towards a neighbouring O", "contact_hyperfine_field_T": null}}, "mean_isomer_shift_mm_per_s": 1.5}, "ground_state": {"method": "r²SCAN+U", "program": "dft", "energy_above_hull_meV_per_atom": 100, "magnetic_order": "antiferromagnetic"}, "notes_on_the_results": {"notes": ["At Sn1 the calculation gives a contact hyperfine field of size 0.6 T.", "At Sn2 the calculation gives a contact hyperfine field of zero.", "At Sn3 the calculation gives a contact hyperfine field of zero.", "By Löwdin's projections, Sn1's valence shell holds 0.79 s and 1.36 p electrons, of which the p orbital along the axis of Vzz holds 0.43 electrons, and the two across it 0.47 each on average; Sn2's valence shell holds 0.80 s and 1.35 p electrons, of which the p orbital along the axis of Vzz holds 0.42 electrons, and the two across it 0.47 each on average; Sn3's valence shell holds 1.91 s and 1.03 p electrons, of which the p orbital along the axis of Vzz holds 0.38 electrons, and the two across it 0.32 each on average. These counts move charge from anions to cations, so they compare only between sites with like neighbours, and to about 0.03 electron. In our tests an imbalance of under 0.2 electron followed the gradient poorly. In a few test crystals an s electron was worth about +3.6 mm/s of shift, and a p electron −0.4."]}, "run_times": {"this_property": ["r²SCAN single point, 2 runs (48 atoms, spin-polarised): 16 s (18 k-points) and 34 s (63 k-points) on 16 vCPUs (AMD EPYC).", "r²SCAN single point with electric field gradients (48 atoms, 63 k-points, spin-polarised): 63 s on 16 vCPUs (AMD EPYC).", "r²SCAN single point (48 atoms, 63 k-points, spin-polarised): 82 s on 16 vCPUs (AMD EPYC).", "Together these used 52 vCPU-minutes."]}}